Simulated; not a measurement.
{"material": "Pm-3m Ni₃Ge(100) on R-3c LaCuO₃(01-12)", "family": "joints between two conductors", "design": {"substrate": "LaCuO3", "film": "Ni3Ge", "fit": 1}, "method": "One abrupt interface between two stoichiometric slabs in vacuum, at 0 K, with the film strained to the substrate. Indices are on the axes of each space group's standard setting. Each crystal was relaxed beforehand in r²SCAN+rVV10 in VASP. The learned potential PET-MAD ranked its faces and endings, and with D3 chose the arrangement, and but for magnetic metals and some other magnets set the film's thinning and inner displacements and each slab's far face, which DFT holds as they are. r²SCAN+rVV10 in our DFT code (PAW, 480 eV, dipole correction) relaxed up to 6 Å on each side of the interface, and the same atoms of each slab alone, for up to three pairs of endings. The values are those of the pair with the highest work of separation less the cost of its two cuts, which is the potential's less what the bare slabs gain in DFT.", "check_against_measurements": {"summary": "The works were compared with published values for 30 pairs. The 6 pairs of solid elements, whose values rest on estimated surface energies, were 0.27 J/m² off (root mean square), but the 24 of a metal on a carbide, nitride or boride, mostly measured as liquid drops and then raised by 28% (the median by which the solid metals' calculated surface energies exceed their liquids' measured surface tensions), were 1.3 J/m² too high on average, and their differences hardly beat predicting none (1.15 against 1.26 J/m²). The work functions of 41 faces, nearly all of elements, were 0.31 eV off, and 0.11 eV too low on average. Works between other compounds, and the distance, are unchecked. About a fifth of the library was added after this comparison: most of its magnets, ordered alloys and semimetals, every crystal of over 24 atoms, and those with Pr, Nd or a noble gas.", "properties": {"work of separation": {"bar": "missed, with an error in a change of 1.18 J/m², against a bar of 0.45 and 1.44 for predicting no change", "least_change_taken_as_resolved": "1.45 J/m²"}, "contact potential": {"bar": "missed, with an error in a change of 0.41 eV, against a bar of 0.30 and 0.82 for predicting no change", "least_change_taken_as_resolved": "0.45 eV"}}}, "warnings": ["Nothing tests how far the two crystals would react in time, or whether this interface could be grown. Other faces, endings or oxygen contents can give very different values."], "substrate": {"formula": "LaCuO3", "space_group": "R-3c", "lattice_lengths_A": [5.47, 5.47, 13.144], "face": "(01-12)", "cells_in_the_ending": 1, "outer_planes_before_relaxing": "Cu₂O₂, O₂ at 0.4 Å, La₂O₂ at 2.1 Å", "on_the_relaxed_bare_face": "each element's outermost atom lies at a depth of 0.0 Å for Cu, 0.2 Å for O and 1.8 Å for La", "bare_work_function_eV": 6.35}, "film": {"formula": "Ni3Ge", "space_group": "Pm-3m", "lattice_lengths_A": [3.523, 3.523, 3.523], "face": "(100)", "cells_in_the_ending": 1, "outer_planes_before_relaxing": "Ni₂, NiGe at 1.8 Å", "on_the_relaxed_bare_face": "each element's outermost atom lies at a depth of 0.0 Å for Ni and 1.7 Å for Ge", "note": "The lattice lengths are the unstrained crystal's, and the bare levels the strained film's.", "bare_work_function_eV": 5.16}, "fit": "5 cells of Ni₃Ge(100) on 2 of LaCuO₃(01-12), with [02-1] along [2-201], in 59.1 Å² and 140 atoms; the film is strained by −1.8% and −3.0% in the plane and +2.4% along its normal", "values": {"work_of_separation_J_per_m2": 4.1, "shortest_distance_across_A": 1.86, "contact_potential_eV": -1.18}, "standard_errors": {}, "definitions": {"work_of_separation_J_per_m2": "The energy to part the interface into two relaxed slabs, with the film still strained.", "shortest_distance_across_A": "The shortest distance between an atom of the substrate and one of the film.", "contact_potential_eV": "The film's work function less the substrate's, on the bare faces that join."}, "search": ["the learned potential PET-MAD, with D3's dispersion, relaxed 32 placings of 4 pairs of endings, and has a work of separation of 4.25 J/m² for this one", "LaCuO₃ ends, before relaxing and in one cell of its face, in Cu₂O₂, O₂ at 0.4 Å, La₂O₂ at 2.1 Å", "Ni₃Ge ends, before relaxing and in one cell of its face, in Ni₂, NiGe at 1.8 Å"], "other_endings": ["in the same DFT with Ni₃Ge ending in NiGe, Ni₂ at 1.8 Å, which ranks 0.92 J/m² behind: contact potential −1.73 eV and work of separation 3.19 J/m², with a bare work function of 4.62 eV for Ni₃Ge and Ge–O nearest across (its joined cell's furthest atom, of O, moved 0.46 Å)"], "bonding": "shortest distance across 1.86 Å (Ni–O, the film's atom first); contacts within 1.17 times their covalent radii and 0.7 Å of both atoms' shortest: Ni–O 23.7 per nm² at 1.86–2.01 Å, Ni–Cu 13.5 per nm² at 2.32–2.47 Å", "structure": {"cell_A": [[5.401, 5.47, 0.0], [-5.401, 5.47, 0.0], [0.0, 0.0, 38.4]], "symbols": "La La O O O O Cu Cu O O La La O O O O Cu Cu O O La La O O O O Cu Cu O O La La O O O O Cu Cu O O La La O O O O Cu Cu O O La La O O O O Cu Cu O O Ni Ge Ni Ni Ni Ge Ni Ni Ni Ge Ni Ni Ni Ge Ni Ni Ni Ge Ni Ni Ni Ge Ni Ni Ni Ge Ni Ni Ni Ge Ni Ni Ni Ge Ni Ni Ni Ge Ni Ni Ni Ge Ni Ni Ni Ge Ni Ni Ni Ge Ni Ni Ni Ge Ni Ni Ni Ge Ni Ni Ni Ge Ni Ni Ni Ge Ni Ni Ni Ge Ni Ni Ni Ge Ni Ni Ni Ge Ni Ni", "substrate_atoms": 60, "positions_from_the_learned_potential_A": [[-0.2, 8.09, 7.47], [-2.91, 5.59, 7.47], [-0.03, 5.76, 7.04], [-2.75, 7.92, 7.05], [1.13, 3.99, 8.94], [3.83, 4.22, 8.93], [-0.12, 5.45, 9.14], [2.58, 2.76, 9.14], [-1.36, 6.94, 9.29], [-4.06, 6.74, 9.3], [-2.82, 5.46, 11.19], [-0.12, 8.21, 11.19], [2.62, 2.99, 11.08], [-0.09, 10.68, 11.09], [-1.57, 6.69, 12.84], [1.13, 1.52, 12.9], [2.64, 2.74, 13.03], [-0.07, 5.47, 13.03], [1.43, 4.26, 13.26], [-1.28, 9.44, 13.22], [-0.02, 8.21, 14.91], [-2.69, 5.48, 14.92], [-0.16, 5.78, 14.99], [-2.67, 7.92, 14.98], [1.1, 3.97, 16.75], [3.8, 4.33, 17.18], [-5.28, 5.56, 16.9], [2.67, 2.74, 16.86], [-0.73, 7.22, 17.37], [-3.35, 6.46, 17.34], [-0.2, 2.62, 7.47], [2.49, 5.59, 7.47], [-0.03, 0.29, 7.04], [2.65, 7.92, 7.05], [1.13, 9.46, 8.94], [-1.57, 4.22, 8.93], [5.28, 5.45, 9.14], [2.58, 8.23, 9.14], [-1.36, 1.47, 9.29], [1.34, 6.74, 9.3], [2.58, 5.46, 11.19], [-0.12, 2.74, 11.19], [-2.78, 2.99, 11.08], [-0.09, 5.21, 11.09], [3.84, 6.69, 12.85], [1.13, 7.0, 12.89], [2.63, 8.21, 13.04], [5.33, 5.47, 13.04], [-3.97, 4.26, 13.27], [-1.28, 3.96, 13.23], [-0.02, 2.73, 14.91], [2.71, 5.46, 14.92], [-0.16, 0.3, 15.01], [2.71, 7.88, 14.99], [1.08, 9.41, 16.79], [-1.65, 4.31, 17.13], [0.11, 5.56, 16.86], [2.64, 8.18, 16.87], [-0.65, 1.8, 17.36], [2.04, 6.45, 17.42], [1.42, 5.83, 31.36], [0.34, 8.01, 31.36], [1.96, 7.47, 29.59], [-0.2, 6.37, 29.59], [1.42, 5.83, 27.79], [0.34, 8.01, 27.78], [1.96, 7.47, 26.0], [-0.2, 6.37, 26.0], [1.42, 5.83, 24.19], [0.34, 8.01, 24.19], [1.95, 7.46, 22.39], [-0.2, 6.37, 22.39], [1.43, 5.71, 20.61], [0.35, 8.05, 20.62], [2.02, 7.44, 19.0], [-0.19, 6.43, 18.99], [4.66, 4.73, 31.36], [3.58, 6.92, 31.36], [-0.2, 0.9, 29.59], [3.04, 5.28, 29.59], [4.66, 4.73, 27.79], [3.58, 6.92, 27.78], [-0.2, 0.9, 26.0], [3.04, 5.28, 26.0], [4.66, 4.73, 24.19], [3.58, 6.92, 24.19], [-0.19, 0.9, 22.39], [3.05, 5.27, 22.41], [-0.75, 10.17, 20.57], [3.56, 6.93, 20.68], [-0.32, 0.98, 19.01], [3.02, 5.3, 18.57], [0.34, 2.55, 31.36], [-0.74, 4.73, 31.36], [0.88, 4.19, 29.59], [-1.28, 3.09, 29.59], [0.34, 2.55, 27.79], [-0.74, 4.73, 27.78], [0.88, 4.19, 26.0], [-1.28, 3.09, 26.0], [0.34, 2.54, 24.19], [-0.74, 4.73, 24.19], [0.88, 4.19, 22.43], [-1.29, 3.1, 22.42], [0.32, 2.65, 20.63], [-0.75, 4.74, 20.54], [0.97, 4.13, 18.66], [-1.18, 3.18, 18.61], [-1.82, 6.92, 31.36], [2.5, 3.64, 31.36], [-1.28, 8.56, 29.59], [1.96, 2.0, 29.59], [-1.82, 6.92, 27.79], [2.5, 3.64, 27.78], [-1.28, 8.56, 26.0], [1.96, 2.0, 26.0], [-1.82, 6.92, 24.19], [2.5, 3.64, 24.19], [-1.28, 8.56, 22.4], [1.95, 2.0, 22.39], [-1.84, 6.93, 20.63], [2.53, 3.63, 20.53], [-1.21, 8.59, 18.65], [1.88, 1.93, 18.96], [-2.9, 3.64, 31.36], [-3.98, 5.83, 31.36], [-2.36, 5.28, 29.59], [0.88, 9.66, 29.59], [-2.9, 3.64, 27.79], [-3.98, 5.83, 27.78], [-2.36, 5.28, 26.0], [0.88, 9.65, 26.0], [-2.9, 3.64, 24.19], [-3.98, 5.83, 24.19], [-2.36, 5.29, 22.4], [0.88, 9.66, 22.41], [-2.86, 3.68, 20.58], [-3.99, 5.78, 20.59], [-2.37, 5.34, 18.52], [0.95, 9.6, 18.7]], "relaxed_positions_A": [[-0.2, 8.09, 7.47], [-2.91, 5.59, 7.47], [-0.03, 5.76, 7.04], [-2.75, 7.92, 7.05], [1.13, 3.99, 8.94], [3.83, 4.22, 8.93], [-0.12, 5.45, 9.14], [2.58, 2.76, 9.14], [-1.36, 6.94, 9.29], [-4.06, 6.74, 9.3], [-2.82, 5.46, 11.19], [-0.12, 8.21, 11.19], [2.62, 2.99, 11.08], [-0.09, 10.68, 11.09], [-1.56, 6.7, 12.83], [1.14, 1.52, 12.9], [2.65, 2.74, 13.05], [-0.07, 5.48, 13.05], [1.44, 4.25, 13.28], [-1.26, 9.44, 13.25], [0.02, 8.22, 14.94], [-2.68, 5.47, 14.94], [-0.14, 5.82, 15.0], [-2.66, 7.91, 15.0], [1.12, 3.97, 16.78], [3.8, 4.33, 17.16], [-5.29, 5.56, 16.92], [2.73, 2.72, 16.89], [-0.79, 7.19, 17.41], [-3.39, 6.49, 17.33], [-0.2, 2.62, 7.47], [2.49, 5.59, 7.47], [-0.03, 0.29, 7.04], [2.65, 7.92, 7.05], [1.13, 9.46, 8.94], [-1.57, 4.22, 8.93], [5.28, 5.45, 9.14], [2.58, 8.23, 9.14], [-1.36, 1.47, 9.29], [1.34, 6.74, 9.3], [2.58, 5.46, 11.19], [-0.12, 2.74, 11.19], [-2.78, 2.99, 11.08], [-0.09, 5.21, 11.09], [3.84, 6.69, 12.85], [1.15, 6.99, 12.89], [2.64, 8.2, 13.06], [5.34, 5.48, 13.05], [-3.96, 4.25, 13.29], [-1.27, 3.96, 13.26], [-0.0, 2.73, 14.94], [2.73, 5.44, 14.94], [-0.13, 0.32, 15.03], [2.72, 7.85, 15.03], [1.08, 9.4, 16.84], [-1.66, 4.33, 17.07], [0.09, 5.55, 16.87], [2.71, 8.18, 16.92], [-0.69, 1.8, 17.41], [1.99, 6.49, 17.45], [1.42, 5.83, 31.41], [0.34, 8.02, 31.4], [1.96, 7.47, 29.64], [-0.2, 6.38, 29.64], [1.42, 5.83, 27.84], [0.34, 8.02, 27.83], [1.96, 7.47, 26.05], [-0.2, 6.38, 26.05], [1.42, 5.83, 24.24], [0.34, 8.02, 24.24], [1.95, 7.46, 22.42], [-0.2, 6.37, 22.42], [1.43, 5.69, 20.64], [0.34, 8.05, 20.65], [2.03, 7.44, 19.05], [-0.17, 6.44, 19.0], [4.66, 4.74, 31.41], [3.58, 6.93, 31.4], [-0.2, 0.91, 29.64], [3.04, 5.29, 29.64], [4.66, 4.74, 27.84], [3.58, 6.93, 27.83], [-0.2, 0.91, 26.05], [3.04, 5.28, 26.05], [4.66, 4.74, 24.24], [3.58, 6.93, 24.24], [-0.19, 0.91, 22.42], [3.05, 5.27, 22.43], [-0.73, 10.18, 20.61], [3.57, 6.93, 20.72], [-0.33, 0.97, 19.03], [3.01, 5.31, 18.56], [0.34, 2.55, 31.41], [-0.74, 4.74, 31.4], [0.88, 4.19, 29.64], [-1.28, 3.1, 29.64], [0.34, 2.55, 27.84], [-0.74, 4.74, 27.83], [0.88, 4.19, 26.05], [-1.28, 3.1, 26.05], [0.34, 2.55, 24.24], [-0.74, 4.74, 24.24], [0.88, 4.19, 22.47], [-1.29, 3.11, 22.45], [0.32, 2.66, 20.67], [-0.76, 4.75, 20.57], [0.98, 4.11, 18.66], [-1.2, 3.24, 18.69], [-1.82, 6.93, 31.41], [2.5, 3.64, 31.4], [-1.28, 8.57, 29.64], [1.96, 2.0, 29.64], [-1.82, 6.93, 27.84], [2.5, 3.64, 27.83], [-1.28, 8.57, 26.05], [1.96, 2.0, 26.05], [-1.82, 6.93, 24.24], [2.5, 3.64, 24.24], [-1.28, 8.56, 22.43], [1.96, 2.01, 22.42], [-1.84, 6.93, 20.64], [2.54, 3.63, 20.57], [-1.25, 8.61, 18.71], [1.87, 1.93, 18.97], [-2.9, 3.65, 31.41], [-3.98, 5.83, 31.4], [-2.36, 5.29, 29.64], [0.88, 9.66, 29.64], [-2.9, 3.65, 27.84], [-3.98, 5.83, 27.83], [-2.36, 5.28, 26.05], [0.88, 9.66, 26.05], [-2.9, 3.64, 24.24], [-3.98, 5.83, 24.24], [-2.36, 5.29, 22.42], [0.89, 9.66, 22.45], [-2.88, 3.69, 20.62], [-3.99, 5.79, 20.62], [-2.37, 5.36, 18.5], [0.96, 9.58, 18.73]], "largest_force_eV_per_A": 0.024}, "run_times": ["structure search with the learned potential PET-MAD and D3 (140 atoms): 401 s on 16 vCPUs (AMD EPYC).", "r²SCAN+rVV10 relaxation of a slab in our DFT code, 5 runs (60 to 140 atoms): 64 to 820 s each on 16 vCPUs (AMD EPYC, Intel Xeon).", "r²SCAN+rVV10 single point of a slab in our DFT code, 5 runs (60 to 140 atoms): 49 to 842 s each on 16 vCPUs (AMD EPYC, Intel Xeon)."]}